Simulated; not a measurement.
{"formula": "CsNa2LiH4", "space_group": "Cmcm", "property": "refractive index and optical absorption", "method": {"name": "r²SCAN by independent particles, moved to HSE06's gap, without excitons, local fields, phonons or spin–orbit coupling", "program": "dft", "known_error": "In our tests on 54 crystals with direct gaps over 1.2 eV, it missed the refractive index measured below the gap by 3% on average, while Abbe numbers were about a quarter too high, and absorption near the edge was often only half the measured."}, "notes": ["Coordinates of k are in the reciprocal axes of the conventional cell.", "The remaining notes are on the crystal's structure and ground state.", "The gap in r²SCAN is typically 20 to 30% too narrow, by our tests."], "structure": {"cell": {"a": 3.624, "b": 12.467, "c": 11.895}, "sites": [["Cs", "4c", 0, 0.0972, 0.25], ["Na", "8f", 0, 0.3618, 0.0457], ["Li", "4c", 0, 0.8257, 0.25], ["H", "4a", 0, 0, 0], ["H", "4c", 0, 0.3914, 0.25], ["H", "8f", 0, 0.2513, 0.6154]], "relaxed_in": "r²SCAN", "starting_structure": "a calculated one from the Alexandria database"}, "values": {"refractive_index_at_long_wavelengths": 1.71, "electronic_permittivity": 2.91, "refractive_index_at_589_nm": 1.76, "refractive_index_at_589_nm_by_polarisation": {"along a": 1.76, "along b": 1.77, "along c": 1.74}, "birefringence_at_long_wavelengths": 0.028, "birefringence_at_589_nm": 0.032, "abbe_number": 19, "onset_of_direct_absorption_at_1_per_μm_eV": 4.2, "onset_above_band_gap_eV": 0.04, "onset_of_direct_absorption_at_10_per_μm_eV": 5.06, "direct_absorption_at_589_nm_per_μm": 0, "efficiency_of_an_ideal_solar_cell_0.5_μm_thick_by_direct_absorption_percent": 0.0}, "ground_state": {"method": "r²SCAN", "program": "dft", "energy_above_hull_meV_per_atom": 36, "magnetic_order": "none"}, "notes_on_the_results": {"notes": ["Every transition is moved up by 0.53 eV, which makes the least direct gap 4.20 eV, as in HSE06. The band gap in HSE06 is 4.17 eV, and without phonons nothing is absorbed between the two.", "The transition across r²SCAN's least direct gap, at the zone-boundary point k = (0.5, 0.5, 0), is allowed: its Kane energy 2|p|²/m is 1.41 eV, as a mean over polarisations (3.3 along a, 0.94 along b and 0.00 along c).", "Some polarisation reaches 1 per μm at 4.20 eV, and at 4.47 eV all of them do, a spread of 0.27 eV. By axis, it is first reached at 4.20 eV along a, 4.21 eV along b and 4.47 eV along c.", "Up to 11 eV, the mean ε₂, smoothed by 0.1 eV, has a peak of 5.6 at 6.0 eV.", "The onsets share the error of HSE06's gap. In our tests on crystals other than halides to which it gave 4 to 6 eV, HSE06 missed 14 measured band gaps by 0.4 eV on average, nearly always too narrow, and 28 edges of absorption by as much, either way."]}, "run_times": {"this_property": ["HSE06 single point with band energies (16 atoms, 24 k-points, bands at 2 k-points): 10 s on 16 vCPUs (Intel Xeon).", "r²SCAN single point with independent-particle optics (16 atoms, 80 k-points, 40-point k-mesh for the optics, 89 bands, k·p interpolation between the k-points): 70 s on 4 vCPUs (Intel Xeon).", "r²SCAN single point with independent-particle optics (16 atoms, 80 k-points, 1 k-point for the optics, 31 empty bands): 19 s on 4 vCPUs (Intel Xeon).", "Together these used 8.6 vCPU-minutes."]}}